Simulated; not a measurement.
{"formula": "MgCO3", "space_group": "R-3c", "property": "point defect", "of": {"defect": "Sc on Mg's site"}, "method": {"name": "r²SCAN supercell at one k-point, searched from several starting structures in PBEsol, relaxed in VASP, given its energies by single points in our DFT code, corrected for its size, and set against HSE06's band edges", "program": "VASP 6.6.1 for the supercells' structures, with our DFT code for their energies, our DFT code for the band edges and the permittivity, and pydefect 0.10.1 for the correction", "known_error": "Twenty donors' levels were 0.15 eV from measured ones on average, but the seven deeper than 0.1 eV were 0.4 off and the worst 1.4; formation energies were 0.5 eV off for Schottky and Frenkel pairs, nearly all in halides, and a like calculation of neutral oxygen vacancies was 0.8 eV off. All those tests but the oxygen vacancies' had VASP's energies for the supercells, and not our DFT code's. The cells weren't relaxed again in our DFT code, which would usually change the energies only slightly. A capture's relaxation and emission peak are more sensitive to that."}, "notes": ["Charges from +1 to −3 were calculated, in a supercell of 110 atoms whose images lie 10.3 Å apart. There, at one mean-value k-point, away from Γ, VASP relaxed 21 defect structures with PBEsol, and then, with r²SCAN, the best at each charge that the defect held. A relaxation stops, often at its first step in the second functional, once it is predicted to gain under 4 meV more in the first or 8 meV in the second, and that gain is counted. One that runs out of steps may have up to 50 meV left. The size correction (after Kumagai and Oba) uses a static permittivity of 5.5 to 7.1 by axis.", "The remaining notes are on the crystal's structure and ground state.", "The gap in r²SCAN is typically 20 to 30% too narrow, by our tests."], "caution": "The crystal's structure or ground state is in some doubt; see the notes after the results.", "values": {"host_band_gap_eV": 7.16, "stable_charges": [1, 0, -1, -2, -3], "transition_levels": [{"charges": "+1/0", "above_valence_band_eV": 5.69, "below_conduction_band_eV": 1.48}, {"charges": "0/-1", "above_valence_band_eV": 5.85, "below_conduction_band_eV": 1.31}, {"charges": "-1/-2", "above_valence_band_eV": 6.98, "below_conduction_band_eV": 0.19}, {"charges": "-2/-3", "above_valence_band_eV": 7.1, "below_conduction_band_eV": 0.06}], "formation_energy_with_fermi_level_at_valence_band_top_eV": {"+1": -3.15, "0": 2.54, "-1": 8.39, "-2": 15.37, "-3": 22.47}, "formation_energy_with_fermi_level_in_mid_gap_eV": 0.43, "growth_for_these_energies": {"favours_the_defect": "most", "chemical_potentials_from_elements_at_0_K_eV": {"Sc": -6.56, "Mg": -4.88}, "in_equilibrium_with": ["elemental C", "solid Sc₂O₃ from the Materials Project", "solid Sc₂(CO₃)₃ (structure by analogy)"]}, "unpaired_electrons": {"+1": 0, "0": 1, "-1": 0, "-2": 1, "-3": 0}, "capture_of_a_carrier": {"charge_before": 0, "captures": "hole", "zero_phonon_line_eV": 5.69, "relaxation_energy_eV": 0.87, "mean_phonon_energy_meV": 100, "huang_rhys_factor": 8.7, "classical_barrier_to_nonradiative_capture_eV": 6.69, "emission_peak_if_radiative_eV": 4.82, "emission_width_at_300_K_eV": 0.71}}, "structure": {"cell": {"a": 4.636, "c": 14.949}, "sites": [["Mg", "6b", 0, 0, 0], ["C", "6a", 0, 0, 0.25], ["O", "18e", 0.277, 0, 0.25]], "relaxed_in": "r²SCAN", "starting_structure": "a measured one from the Crystallography Open Database"}, "ground_state": {"method": "r²SCAN", "program": "our DFT code", "energy_above_hull_meV_per_atom": 0, "magnetic_order": "none"}, "notes_on_the_results": {"notes": ["Aligned by the mean electrostatic potential, HSE06's valence-band top lies 0.94 eV below r²SCAN's, and its conduction-band bottom 0.44 eV above r²SCAN's, whose gap is 5.78 eV with the supercell's settings. Unless it is said below, a deep level stays put while those edges move, so its depth changes by that edge's shift.", "The formation energies and levels are from single points in our DFT code with r²SCAN, at the same k-point, on the structures that VASP relaxed: the perfect cell's and the defect's at charges of +1, 0, −1, −2 and −3. The elements' energies are our DFT code's too, as the chemical potentials are. The structures, the spins, the orbitals that decide which states count and the relaxation that follows a capture are VASP's. So are r²SCAN's own gap and band edges above, and the energy by which the perfect crystal traps a carrier, which therefore compares only roughly with the energies here.", "At a charge of +1, it has 6 O at 2.13 Å, where Mg had 6 O at 2.10 Å. At a charge of 0, with one unpaired electron and 72% of the atoms' spin on one Sc, it has 6 O at 2.20 Å, where Mg had 6 O at 2.10 Å. At a charge of −1, it has 5 O at 2.02 to 2.34 Å and 1 C at 2.19 Å, where Mg had 6 O at 2.10 Å (of which 1 O is now 2.47 Å away), and lies 0.4 Å off the site. At a charge of −2, with one unpaired electron and 48% of the atoms' spin on one C, it has 5 O at 2.03 to 2.35 Å and 1 C at 2.19 Å, where Mg had 6 O at 2.10 Å (of which 1 O is now 2.57 Å away), and lies 0.5 Å off the site. At a charge of −3, it has 4 O at 2.05 to 2.39 Å and 2 C at 2.21 to 2.24 Å, where Mg had 6 O at 2.10 Å (of which 2 O are now 2.52 to 2.70 Å away), and lies 0.7 Å off the site.", "At a charge of 0 the defect can capture a hole from the valence-band top, which frees 5.69 eV. The atoms then move, by 1.0 amu^½ Å in mass-weighted distance, and give 0.87 eV to phonons, so the emission peaks at 4.82 eV. Of that relaxation, 0.42 eV is the correction for the cell's size, mostly for the ions' polarisation beyond it. The motion and its forces are only those within the cell. By the forces that set off that motion, the phonons' mean energy is 100 meV, and so the Huang–Rhys factor is 8.7. That makes the band 0.69 eV wide at half its height in the cold, and 0.71 eV at 300 K. The two states' parabolas cross 6.7 eV up, which is the classical barrier to capture without light. Any error in HSE06's gap passes into these energies. Stiff modes rule the phonons' mean energy, so the Huang–Rhys factor is a lower bound. The hole is taken from its band's edge, though by this method it first traps itself in this crystal, by 0.87 eV, which would lower the zero-phonon line by as much. In our tests in GaN, this method's emission peaks were 0.15 to 0.9 eV too low.", "Where Sc has a partly filled d or f shell, its levels are less sure, since r²SCAN misplaces such a shell. That near the conduction-band bottom, and at so high a charge, (−1/−2) and (−2/−3) may not lie in the gap at all, given the error of the correction for the cell's size.", "O₂ is taken as no richer than at 1000 K and 1 bar, and all else is at 0 K. With the Fermi level less than 3.15 eV above the valence-band top its energy is below zero, so it would form until it had pushed the Fermi level back.", "The size correction reaches 2.3 eV, so the energy at a charge of −3 is less sure. The level (−1/−2) lies inside r²SCAN's own conduction band, and would leave the gap if it moved with that edge to HSE06's. The level (−2/−3) lies inside r²SCAN's own conduction band, and would leave the gap if it moved with that edge to HSE06's. By this method, the last electron at a charge of −1, −2 and −3 is bound hardly more deeply, if at all, than one that traps itself in the perfect crystal, which gains 1.32 eV with its self-interaction avoided. So it may belong or pass to the host, and those charges may not be stable. The charges 0 and −2 are stable by 0.08 eV at most, which is within this method's error, so they may not all be stable. Only the nearest neighbours are listed, so longer bonds may be left out. HSE06 often makes so wide a gap too narrow, by a few tenths of an eV or, in the widest, by over 2 eV, so levels may lie further from one edge or both than is given, and one just inside the true gap may be missed. The edges' error also passes into the formation energies of charged states, and of those with a shallow or localised carrier.", "The remaining notes are on the crystal's structure and ground state.", "Learned potentials relaxed some other structures of this formula and put them higher, and DFT didn't calculate them, so one may still be lower."]}, "run_times": {"this_property": ["Our DFT code, r²SCAN single point, 7 runs: from 6 s (10 atoms, 100 k-points) to 3.1 min (110 atoms, 1 k-point, spin-polarised) on 4 vCPUs, summing to 11 min.", "Our DFT code, HSE06 single point with band energies (10 atoms, 4×4×4 k-mesh, bands at 4 k-points): 15 s on 16 vCPUs (AMD EPYC).", "Our DFT code, r²SCAN single point with band energies (10 atoms, 200 k-points, bands at 4 k-points): 4 s on 4 vCPUs (AMD EPYC).", "Our DFT code, r²SCAN DFPT Γ-point phonons, permittivity and Born charges with their ground state (10 atoms, 100 k-points, further k-points of its own for the field's response): 9 s on 16 vCPUs (AMD EPYC).", "pydefect, finite-size charge corrections, 24 runs: 2 to 3 s each on 4 vCPUs (AMD EPYC), summing to 68 s.", "Its runs, timed or not, include those on the perfect crystal, and any on an element, but not those behind its hull of competing phases."]}}